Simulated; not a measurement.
{"formula": "Sc2MnAl3", "space_group": "P6_3/mmc", "property": "relaxed structure and formation energy", "method": {"name": "r²SCAN", "program": "dft", "known_error": "On magnetic metals in our tests, it missed measured formation enthalpies by 0.08 eV per atom and volumes by 2% on average. Its competing phases and elements may have used any of our builds. Put on one zero, their energies agreed within 0.13 meV per atom in nine of ten, but about one magnetic run in fifty ended in another state."}, "notes": ["A learned potential took the relaxation's first steps, and DFT finished it. No distortion of lower symmetry was looked for, except any that an order of spins or orbitals brings, so the crystal may be unstable against one.", "The hull is built from a list of measured and predicted phases of these elements, in the same method. Most of those were relaxed by a learned potential and then loosely by DFT, which in a few left the potential's cell as it was.", "In our tests the cohesive energies of 22 transition metals missed by 0.4 eV per atom on average, and a compound carries its elements' errors in proportion.", "The states at the Fermi level are averaged over about 0.1 eV.", "The formation energy is relative to hcp Sc (ferromagnetic in r²SCAN, unlike the real metal; the moments lower that metal by about 40 meV per Sc atom), antiferromagnetic δ-Mn (lower in r²SCAN than its usual form) and fcc Al.", "r²SCAN can give a metal moments that are too large, or that the real one lacks, and can choose the wrong order."], "values": {"formation_energy_eV_per_atom": -0.499, "energy_above_hull_meV_per_atom": 0, "cohesive_energy_eV_per_atom": 4.18, "band_gap_eV": 0.0, "states_at_fermi_level_per_eV_per_atom": 0.55, "unenhanced_sommerfeld_coefficient_mJ_per_K2_per_mol_of_atoms": 1.31, "density_g_per_cm3": 3.52, "volume_Å3_per_atom": 17.74, "magnetic_order": "ferromagnetic", "kind_of_order_is_decided_in_this_method": true, "net_moment_μB_per_formula_unit": 3.36, "dimensions_of_bonding": 3, "is_polar": false, "nearest_neighbours_Å": {"Mn–Al": 2.64, "Sc–Al": 3.03}, "neighbours": {"Sc": "9 Al (3 at 3.03 and 6 at 3.15 Å), 3 Mn at 3.15 Å and 4 Sc (1 at 3.25 and 3 at 3.26 Å)", "Mn": "6 Al at 2.64 Å and 6 Sc at 3.15 Å [icosahedron]", "Al": "2 Mn at 2.64 Å, 4 Al (2 at 2.66 and 2 at 2.73 Å) and 6 Sc (2 at 3.03 and 4 at 3.15 Å) [icosahedron]"}, "lowest_mixture_of_other_formulas": [{"formula": "Sc6Mn5Al7", "space_group": "P6_3/mcm", "share_of_atoms": 0.6, "formation_energy_eV_per_atom": -0.44, "structure_is_by_analogy": true}, {"formula": "ScAl2", "space_group": "Fd-3m", "share_of_atoms": 0.4, "formation_energy_eV_per_atom": -0.53, "structure_is_from": "the Materials Project"}], "energy_above_that_mixture_meV_per_atom": -22}, "structure": {"cell": {"a": 5.385, "c": 8.474}, "sites": [["Sc", "4f", "1/3", "2/3", 0.0581], ["Mn", "2a", 0, 0, 0], ["Al", "6h", 0.8311, 0.6622, 0.25]], "relaxed_in": "r²SCAN", "before_relaxation": {"source": "a calculated one from the Alexandria database", "space_group": "P6_3/mmc", "cell": {"a": 5.279, "c": 8.44}, "sites": [["Sc", "4f", "1/3", "2/3", 0.0518], ["Mn", "2a", 0, 0, 0], ["Al", "6h", 0.8365, 0.673, 0.25]]}}, "notes_on_the_results": {"notes": ["Another structure of this formula, one from Alexandria in space group R-3m, lies 4 meV per atom below the crystal, which counts as a tie, and has nearly the same volume.", "The relaxed crystal is itself among the listed phases, one built by analogy with a form of Sc₂RuAl₃."]}, "run_times": {"relaxation_and_ground_state": ["The learned potential PET-OMat, first guess at the structure, which DFT may not use (12 atoms): 8 s on 4 vCPUs (AMD EPYC).", "r²SCAN single point, 6 runs (12 atoms, spin-polarised): from 9 s (75 k-points) to 39 s (294 k-points, light settings) on 4 vCPUs, summing to 2.7 min.", "r²SCAN single point, 9 runs (spin-polarised): from 6 s (12 atoms, 486 k-points) to 2.1 min (48 atoms, 216 k-points) on 16 vCPUs, summing to 7.8 min.", "r²SCAN relaxation, 6 runs (spin-polarised): from 8 s (12 atoms, 245 k-points, 5 steps) to 74 s (24 atoms, 96 k-points, 5 steps) on 16 vCPUs, summing to 3.0 min.", "r²SCAN single point with band energies (12 atoms, 864 k-points, bands at 95 k-points, spin-polarised): 34 s on 16 vCPUs (Intel Xeon).", "Together these used 3.2 vCPU-hours."]}}